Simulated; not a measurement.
{"film": "Rh", "face": "Rh(111)", "precursor": "Rh(EtCp)(cod)", "co_reactants": ["(CH3)3CNH2"], "abbreviations": {"EtCpH": "1-ethylcyclopentadiene, C7H10", "EtCp": "ethylcyclopentadienyl, C7H9", "cod": "1,5-cyclooctadiene, C8H12"}, "about": "A calculated cycle of thermal atomic layer deposition (ALD), in growth on one face of the film itself, so it says nothing of nucleation on another material. Its values are calculated, and use a measurement only where they say so. The precursor and the process may never have been tried, and volatility wasn't calculated. * marks an adsorbed species, (g) a gas and (s) a solid. Formulas show which atoms are joined, and no multiple bonds.", "caveat": "In rev-vdW-DF2's tests of this slab with Cl, CO and an adatom, a finer k-mesh than the energies' moved an energy of adsorption by up to 0.01 eV (0.6%), a wider cell (where the site was the same) by 0.04 eV (2.1%), and more held layers by 0.06 eV (3.0%), where the percentages are of those energies' mean size. The clean slab has no moment in rev-vdW-DF2, but r²SCAN+rVV10 has a magnetic state that is 3 meV an atom lower, which isn't used.", "series": ["Thermal ALD on Rh(111) with (CH3)3CNH2, in which the metal's precursor changes", "Thermal ALD on Rh(111) from Rh(EtCp)(cod), in which the co-reactant changes", "Thermal ALD from Rh(EtCp)(cod) and (CH3)3CNH2, in which the film or its face changes"], "conditions": "Rh(EtCp)(cod) at 10 Pa for 2 s, then (CH3)3CNH2 at 100 Pa for 10 s, each followed by 5 s in vacuum.", "method": {"slab": "The slab was cut from the crystal at rev-vdW-DF2's lattice (a = 3.811 Å), and is 6.6 Å thick, with its lowest 50% of atoms held.", "dft": "Plane-wave PAW DFT in our DFT code. Each adsorbed fragment and each step was calculated alone on a slab about 11 to 14 Å wide. Learned potentials proposed poses and paths, and rev-vdW-DF2 gave the structures and the adsorbates' harmonic vibrations. r²SCAN+rVV10, optB88-vdW and RPBE are single points on those. optB88-vdW is close kin to rev-vdW-DF2, so their agreement shows little. RPBE has no dispersion, and can leave a molecule unbound on those structures, which acts as a false barrier to its landing, so its kinetics means little for bulky precursors.", "network": "The steps were listed by rule: the loss of each ligand, the scissions of small fragments, chosen transfers of H and of ligands, and the ways to volatile products. A step outside that list may be faster. A metal complex or silane that any of our cycles doses is taken only in the pose in which it lands, even where a step makes it on the face. Some have a form that is lower by 0.2 to about 2 eV, so such a step can be far too slow. A larger ligand breaks down only by the one or two routes that a rough search with the learned potential PET-MAD found easiest, and takes H in one order. That choice matters: for one Ru precursor, adding other cycles' carbon fragments cut the growth 7 to 600 times, and the precursor's own deposition thousands of times.", "rates": "Harmonic transition-state theory, on the adsorbates' own modes less a saddle's lowest, with those under 50 cm⁻¹ raised to that, and ideal gases with their full entropy. There's no tunnelling, and equivalent paths count once. Diffusion and a molecule's landing in its adsorbed state are assumed to have no barrier. An atom joins or leaves a solid, with no barrier, as a bare adatom. On a flat face a lone one usually lies well above the solid, so the last ligand may leave more easily at a real step or island. A metal atom can also do so with one of the face's O, as at a kink, and in a further run with one halogen. Either can give etching, which may or may not be real. Where DFT's layers of a compound film's own elements, or of Al or Zn, gather into islands, atoms also pass straight between those and the solids, which can speed etching as well as growth, though a step's values are a lone adatom's. Other atoms first have to leave theirs.", "simulation": "Our own mean-field rate equations, with 15 sites a nm² and nothing fitted to measurements, ran from the clean face for up to 100 cycles. Residues can go on building up for thousands, so even a growth that isn't marked as still changing may later fall, or stop. By-products never return, one with a metal, Si or B but no C or H leaves no faster than its vapour pressure in that functional allows (where it isn't also a reactant, and the calculated solids and 100 Pa of O2 can make it up; RPBE's is often many powers of ten above the others', and can give false etching), and the face keeps its structure. In a cycle, residues stay on top and block the face, and a solid that their chemical potentials favour is only noted. The precursor was also run by itself, on the steps that all its cycles on this face share, and once more with its metal's carbides, nitrides, oxides and phosphides free to grow and one atomic layer of the film within reach. Any carbon of its own can also become graphite, with no barrier, in a third such run, and in no other. In those three its own O, and its N except on a nitride, are crowded as its other fragments are. No other solid has a surface of its own, so the model can miss the growth of an oxide that ends a real window. The cycles ended sooner only where they repeated exactly, or were very slow to integrate. Any others are marked as still changing if their deposit varied by over 5% plus 0.005 atoms a nm² in the last 30, unless they swing. A swing's mean can depend on the time steps. Bare foreign adatoms that are under 1e-20 a site name no solid, unless the face also holds islands of them, or bare carbon chains.", "crowding": "A fragment's binding weakens as in DFT's layers of it, or of one with the same two or more atoms other than H, and steeply beyond the densest, which a small cell can make too sharp for a large ligand. Any other, and NH3, is raised by the layer's spreading pressure times its van der Waals footprint, and if it's volatile by at most its binding. Any attraction in DFT's layers is left out, unless single atoms gather into islands. A gas with a calculated vapour pressure counts as volatile above 1e-4 Pa, a sharp switch that can itself start or stop the growth. Only this cycle's own layers lend their curves, so another cycle on this face may crowd the same fragment differently. A molecule that may lie on top of the layer takes almost no room, so one that evaporates slowly can pile up past a layer. A metal complex's saddle is raised as its reactants are, and any other by the mean of its two sides. There are no hydrogen bonds between unlike species, so NH3 and H2O are hindered too much. In 5678 of our rev-vdW-DF2 calculations of a fragment or a saddle in a layer of another, made after this rule was chosen, the mean rise was 0.52 eV, and 0.80 eV by this rule, whose mean error was 0.50 eV (77% of the rises' mean size). 40% of those layers were of O, CO, Cl or F, and 75% on pure metals. A full layer can jam, since a step's products need their whole size in it, which can give a false lack of growth. Growth can be very sensitive to those sizes: making one residue 7% smaller cut one cycle's a hundredfold, and giving fragments that differ only in H their own sizes, in place of one, moved some onsets by over 200 K, in several functionals alike. The model also assumes that H crowds only H, that bare metal atoms crowd only each other, that a co-reactant's own O, N, halogen, Si, B, Al or Zn species crowd only each other (but for O beside a halide or oxide precursor), and that all the rest crowd each other. In DFT's layers those groups do crowd each other. The assumption stands in for a real layer's defects and for reactions on top of it, so the groups' amounts can add up to more than a real face holds. One further run has a single group. Where a layer was calculated in two cells, and its lone fragment binds more strongly in the wider one than in the narrower, that gain is left out, as is any smaller repulsion."}, "checks_against_measurements": ["This model missed our pass mark against published processes (70% of each outcome right, and temperatures within 50 K, better than guessing their median and 75% in order). So did an earlier version, whose cases guided its changes. It ran at its own doses, on flat faces, and is fitted to no case, but wasn't built blind to any. Growth counted, self-limited or not, at any temperature that the paper tried, unless one foreign solid stayed favoured. The figures are rev-vdW-DF2's. Its new cases are too few for a pass. Of 6 processes that grew the metal, it grew it in 3, but all of those are just old cases with one more dose. In 6 that grew an oxide or a nitride, it grew no metal, but nothing else either. For 7 precursors, its temperatures of decomposition were a mean 219 K from the published ones (42% of the absolute temperature; +162 K with its sign), or 120 K (23%; +40 K) if their carbon can become graphite, against 85 K for guessing their median. Many of the published ones are only upper bounds, and one is disputed. On the old cases, which are no test of the changes, it grew the metal in 19 of the 24 that did (RPBE in 4, and rev-vdW-DF2 in 2 if every adsorbate crowds every other), and wrongly in 3 of the 11 that didn't. It was off by 78 K (16%; +58 K) in 18 lowest reported temperatures of growth, against 47 K for guessing, and by 267 K (50%; +255 K) in 8 of decomposition, or 126 K (24%; +37 K) with graphite, against 86 K. Temperatures outside 50 to 650 °C count as those ends, and without graphite 9 of the 15 precursors didn't decompose below 650 °C. Most of the processes that grew the metal burn the ligands of Ru, Rh or Ir, and none confirms the model's growth from a chloride, or of a silicide or an aluminide.", "Against the tabulated enthalpies of 26 whole reactions of 12 precursors (halides, carbonyls and RuO₄), for each molecule of precursor, the mean absolute error was 1.57 eV (47% of the mean size) in rev-vdW-DF2, 1.59 (47%) in r²SCAN+rVV10, 1.94 (57%) in optB88-vdW and 1.76 (52%) in RPBE. Every one was too far uphill in every method, so the methods' spread doesn't show this error. VASP repeated three of them in all but RPBE, and was a further 0.05 to 0.36 eV uphill (2% to 13% of the error). In rev-vdW-DF2, 93 differences between them of over 0.3 eV (5.1 on average) were 15% off, and 95% had the right sign. So rev-vdW-DF2 missed our pass mark (0.5 eV and 15%). For 3 that burn two precursors' ligands, the mean absolute error was 5.53 eV (8.9% of the mean size) in rev-vdW-DF2, 4.46 (7.1%) in r²SCAN+rVV10, 5.67 (9.1%) in optB88-vdW and 4.88 (7.8%) in RPBE. So rev-vdW-DF2 missed our pass mark (the same).", "Against 15 barriers of small molecules on Ru, Rh, Ir and NiAl, derived from measurements (three are those of functionals that match molecular beams, one of them RPBE), the mean absolute error was 0.41 eV (46% of the mean size) in rev-vdW-DF2, 0.50 (55%) in r²SCAN+rVV10, 0.35 (39%) in optB88-vdW and 0.16 (18%) in RPBE. On average rev-vdW-DF2 put the 7 from the gas 0.56 eV (77%) too low, the 5 splittings on the surface 0.29 eV (31%) too low and the 3 recombinations 0.28 eV (22%) too high. In rev-vdW-DF2, 29 differences between them of over 0.2 eV (0.87 on average) were 58% off, and 86% had the right sign. So rev-vdW-DF2 missed our pass mark (0.2 eV and 25%, with differences under 50% off and 85% right in sign). RPBE met it. Trends between faces are barely tested. No measured case had a halogen, a precursor or a large ligand, or was on Mo or a silicide.", "Against 9 binding energies of H, O and small molecules on Ru, Rh and Ir, derived from measurements, the mean absolute error was 0.33 eV (29% of the mean size) in rev-vdW-DF2, 0.49 (43%) in r²SCAN+rVV10, 0.33 (29%) in optB88-vdW and 0.29 (25%) in RPBE. In rev-vdW-DF2, all of them were too strong. RPBE's error is mostly that of NH₃ and two alkanes, which it binds too weakly or not at all. In rev-vdW-DF2, 7 differences between them of over 0.2 eV (0.61 on average) were 25% off, and 100% had the right sign. So rev-vdW-DF2 missed our pass mark (0.2 eV and 25%, with differences under 50% off and 85% right in sign). Trends between faces are barely tested. No measured case had a halogen, a precursor or a large ligand, or was on Mo or a compound."], "this_network": {"fragments": 124, "steps": {"with a saddle": 170, "with an estimated top": 2}, "layers": 13}, "how_steps_are_given": "Each functional's list is the reaction energy and the barrier (electronic, in eV), and log10 of the rate constant per second at 200, 300 and 400 °C. All are for the bare face, and count from reactants that lie apart, so crowding changes them. A rate is the constant times each reactant's coverage, and a landing's is for one site at its dose's pressure. The bonds and the prefactor are rev-vdW-DF2's, and the prefactor goes with the electronic barrier at 300 °C. The lists of fastest steps rank only scissions, chosen transfers and desorption, and not additions or most other reverse steps, which may be faster.", "cycle": {"simulation": "rev-vdW-DF2's at 400 °C", "outcome": "no growth of Rh, with solid C favoured", "route": "A closed route for one unit of film, which doesn't run at any useful rate. It's pieced together from the commonest steps in any of that simulation's cycles, with a preference for taking up a co-reactant and for ordinary by-products.", "net": {"reaction": "Rh(EtCp)(cod)(g) + 9/4 (CH3)3CNH2(g) → Rh(s) + 87/8 C2H4(g) + 9/4 HCN(g)", "electronic energy, and free energy at 200, 300 and 400 °C with each gas at 1 bar, in eV": {"rev-vdW-DF2": [11.98, 2.9, 1.22, -0.44], "r²SCAN+rVV10": [13.07, 3.99, 2.31, 0.65], "optB88-vdW": [11.31, 2.23, 0.55, -1.11], "RPBE": [8.74, -0.34, -2.02, -3.68]}, "agreement": "The functionals disagree on the sign at 300 °C, where they differ by up to 4.33 eV, or 284% of its mean size.", "by_other_methods": {"about": "Enthalpy at 298 K, partly from measurement. The gases and the solid's free atoms are in each method, in Gaussians, with rev-vdW-DF2's vibrations. The atoms condense by their elements' measured enthalpies of sublimation (CRC Handbook, 2000), and a compound forms from its elements in rev-vdW-DF2. It has no spin–orbit coupling, whose lowering of a heavy atom would put deposition further downhill. No rate or simulation uses it. Against the tabulated enthalpies of 12 reductions of gaseous halides and oxides by H₂, the mean absolute error was 0.46 eV (20% of the mean size) in ωB97M-V, 0.55 (23%) in ωB97M(2) and 0.35 (15%) in CCSD(T). So ωB97M-V missed our pass mark (0.5 eV and 15%). On the 26 reactions by which the slabs' methods were checked, the mean absolute error was 0.72 eV (21% of the mean size) in ωB97M-V, 0.85 (25%) in ωB97M(2) and 0.32 (9.4%) in CCSD(T). On the 3 that burn ligands, the mean absolute error was 1.68 eV (2.7% of the mean size) in ωB97M-V, 1.68 (2.7%) in ωB97M(2) and 0.32 (2.1%) in CCSD(T) (on the 1 that gave a value). No scored case had Rh or Ir.", "enthalpy_at_25_°C_eV": {"CCSD(T)": 10.29, "ωB97M-V": 10.31, "ωB97M(2)": 11.09}}}, "doses": [{"dose": "Rh(EtCp)(cod)", "sum": "Rh(EtCp)(cod)(g) + 3 CCHCHC* + 75/4 H* → Rh(s) + 3/4 CCHCHC(C)CHC* + 87/8 C2H4(g)", "steps": [{"step": "Rh(EtCp)(cod)(g) → Rh(EtCp)(cod)*", "rev-vdW-DF2": [-1.56, 0.0, 3.7, 3.6, 3.6], "r²SCAN+rVV10": [-1.96, 0.0, 3.7, 3.6, 3.6], "optB88-vdW": [-1.63, 0.0, 3.7, 3.6, 3.6], "RPBE": [0.37, 0.37, -5.2, -4.4, -3.8]}, {"step": "Rh(EtCp)(cod)* → Rh(cyclo[C(CHCH3)CHCHCHCH])(cod)* + H*", "rev-vdW-DF2": [-1.87, 0.33, 10.4, 10.8, 11.1], "r²SCAN+rVV10": [-2.1, 0.25, 11.3, 11.5, 11.7], "optB88-vdW": [-1.77, 0.48, 8.8, 9.5, 10.0], "RPBE": [-0.56, 0.69, 6.6, 7.6, 8.4], "bonds_at_the_saddle": "C–H 1.43 Å", "log10_prefactor": 13.7}, {"step": "Rh(cyclo[C(CHCH3)CHCHCHCH])(cod)* → Rh(cod)* + cyclo[C(CHCH3)CHCHCHCH]*", "rev-vdW-DF2": [-0.7, 0.05, 12.8, 12.9, 12.9], "r²SCAN+rVV10": [-0.78, 0.04, 12.9, 13.0, 13.0], "optB88-vdW": [-0.7, 0.05, 12.8, 12.9, 13.0], "RPBE": [-1.11, 0.03, 13.0, 13.1, 13.1], "bonds_at_the_saddle": "Rh–C 2.34 Å", "log10_prefactor": 13.3}, {"step": "Rh(cod)* → Rh(cyclo[CH2CH2CHCHCH2CHCHCH])* + H*", "rev-vdW-DF2": [0.12, 0.98, 3.3, 4.9, 6.0], "r²SCAN+rVV10": [0.09, 0.9, 4.1, 5.5, 6.6], "optB88-vdW": [0.18, 1.06, 2.4, 4.2, 5.4], "RPBE": [0.2, 1.36, -0.8, 1.5, 3.2], "bonds_at_the_saddle": "C–H 1.18 Å", "log10_prefactor": 13.5}, {"step": "Rh(cyclo[CH2CH2CHCHCH2CHCHCH])* → Rh* + cyclo[CH2CH2CHCHCH2CHCHCH]*", "note": "Its top is the highest of several saddles.", "rev-vdW-DF2": [0.19, 1.14, 1.4, 3.3, 4.5], "r²SCAN+rVV10": [-0.02, 1.01, 2.8, 4.4, 5.5], "optB88-vdW": [0.3, 1.21, 0.6, 2.6, 4.0], "RPBE": [1.02, 1.96, -7.3, -4.0, -1.6], "bonds_at_the_saddle": "Rh–C 2.02 Å", "log10_prefactor": 13.3}, {"step": "cyclo[CH2CH2CHCHCH2CHCHCH]* → cyclo[CH2CHCHCHCH2CHCHCH]* + H*", "rev-vdW-DF2": [-0.43, 0.4, 9.9, 10.5, 10.9], "r²SCAN+rVV10": [-0.5, 0.38, 10.1, 10.6, 11.0], "optB88-vdW": [-0.34, 0.5, 8.9, 9.6, 10.2], "RPBE": [-0.25, 0.55, 8.4, 9.2, 9.8], "bonds_at_the_saddle": "C–H 1.48 Å", "log10_prefactor": 14.0}, {"step": "cyclo[CH2CHCHCHCH2CHCHCH]* → cyclo[CCHCH2CHCHCHCH2CH]* + H*", "rev-vdW-DF2": [0.06, 0.55, 8.6, 9.4, 10.0], "r²SCAN+rVV10": [0.03, 0.55, 8.5, 9.3, 9.9], "optB88-vdW": [0.13, 0.62, 7.8, 8.7, 9.4], "RPBE": [0.11, 0.61, 7.9, 8.8, 9.5], "bonds_at_the_saddle": "C–H 1.62 Å", "log10_prefactor": 14.2}, {"step": "cyclo[CCHCH2CHCHCHCH2CH]* → cyclo[CCCH2CHCHCHCH2CH]* + H*", "rev-vdW-DF2": [-0.12, 0.45, 9.4, 10.1, 10.5], "r²SCAN+rVV10": [-0.14, 0.46, 9.3, 10.0, 10.4], "optB88-vdW": [-0.06, 0.51, 8.8, 9.5, 10.1], "RPBE": [-0.08, 0.5, 8.9, 9.6, 10.1], "bonds_at_the_saddle": "C–H 1.57 Å", "log10_prefactor": 14.0}, {"step": "cyclo[CCCH2CHCHCHCH2CH]* → cyclo[CCCH2CHCHCCH2CH]* + H*", "rev-vdW-DF2": [-0.08, 0.58, 8.2, 9.0, 9.6], "r²SCAN+rVV10": [-0.11, 0.59, 8.0, 8.9, 9.5], "optB88-vdW": [0.08, 0.73, 6.6, 7.7, 8.5], "RPBE": [0.13, 0.79, 6.0, 7.2, 8.1], "bonds_at_the_saddle": "C–H 1.52 Å", "log10_prefactor": 14.1}, {"step": "cyclo[CCCH2CHCHCCH2CH]* → cyclo[CCCH2CHCHCCHCH]* + H*", "rev-vdW-DF2": [-0.29, 0.53, 9.0, 9.7, 10.3], "r²SCAN+rVV10": [-0.36, 0.49, 9.4, 10.1, 10.6], "optB88-vdW": [-0.18, 0.66, 7.6, 8.6, 9.3], "RPBE": [-0.19, 0.64, 7.9, 8.8, 9.5], "bonds_at_the_saddle": "C–H 1.49 Å", "log10_prefactor": 14.4}, {"step": "cyclo[CCCH2CHCHCCHCH]* → cyclo[CCCHCHCCHCHCH]* + H*", "rev-vdW-DF2": [-0.32, 0.69, 7.0, 8.1, 8.8], "r²SCAN+rVV10": [-0.42, 0.64, 7.4, 8.4, 9.2], "optB88-vdW": [-0.28, 0.76, 6.1, 7.4, 8.3], "RPBE": [-0.28, 0.75, 6.2, 7.5, 8.3], "bonds_at_the_saddle": "C–H 1.48 Å", "log10_prefactor": 14.1}, {"step": "cyclo[CCCHCHCCHCHCH]* → CCHCHCHCCHCHC*", "rev-vdW-DF2": [-0.56, 0.98, 3.1, 4.8, 6.1], "r²SCAN+rVV10": [-0.74, 0.96, 3.2, 4.9, 6.2], "optB88-vdW": [-0.52, 1.02, 2.5, 4.4, 5.7], "RPBE": [-0.53, 1.0, 2.8, 4.6, 5.9], "bonds_at_the_saddle": "C–C 1.95 Å", "log10_prefactor": 13.4}, {"step": "cyclo[C(CHCH3)CHCHCHCH]* → cyclo[C(CHCH2)CHCHCHCH]* + H*", "rev-vdW-DF2": [-0.15, 0.6, 7.4, 8.3, 9.0], "r²SCAN+rVV10": [-0.24, 0.57, 7.7, 8.6, 9.2], "optB88-vdW": [-0.04, 0.71, 6.2, 7.4, 8.2], "RPBE": [0.04, 0.75, 5.9, 7.1, 7.9], "bonds_at_the_saddle": "C–H 1.34 Å", "log10_prefactor": 13.6}, {"step": "cyclo[C(CHCH2)CHCHCHCH]* → cyclo[C(CHCH)CHCHCHCH]* + H*", "rev-vdW-DF2": [0.0, 0.54, 8.7, 9.5, 10.0], "r²SCAN+rVV10": [-0.07, 0.51, 9.0, 9.7, 10.2], "optB88-vdW": [0.11, 0.64, 7.6, 8.5, 9.2], "RPBE": [0.12, 0.66, 7.4, 8.4, 9.1], "bonds_at_the_saddle": "C–H 1.61 Å", "log10_prefactor": 14.2}, {"step": "cyclo[C(CHCH)CHCHCHCH]* → cyclo[C(CHC)CHCHCHCH]* + H*", "rev-vdW-DF2": [0.0, 0.55, 8.5, 9.3, 9.9], "r²SCAN+rVV10": [-0.05, 0.56, 8.4, 9.3, 9.9], "optB88-vdW": [0.05, 0.62, 7.8, 8.8, 9.4], "RPBE": [0.02, 0.59, 8.0, 9.0, 9.6], "bonds_at_the_saddle": "C–H 1.59 Å", "log10_prefactor": 14.2}, {"step": "CCHCHCHCCHCHC* → CHCHCHC* + CCHCHC*", "rev-vdW-DF2": [0.26, 1.37, -0.4, 2.1, 3.9], "r²SCAN+rVV10": [0.2, 1.45, -1.3, 1.3, 3.2], "optB88-vdW": [0.35, 1.34, -0.1, 2.3, 4.1], "RPBE": [0.24, 1.23, 1.1, 3.3, 4.9], "bonds_at_the_saddle": "C–C 1.98 Å", "log10_prefactor": 14.1}, {"step": "cyclo[C(CHC)CHCHCHCH]* → CHCHCHCHCCHC*", "rev-vdW-DF2": [0.27, 1.13, 1.5, 3.5, 4.9], "r²SCAN+rVV10": [0.23, 1.18, 0.9, 3.1, 4.5], "optB88-vdW": [0.34, 1.2, 0.8, 2.9, 4.4], "RPBE": [0.34, 1.2, 0.7, 2.9, 4.4], "bonds_at_the_saddle": "C–C 1.96 Å", "log10_prefactor": 13.5}, {"step": "CHCHCHCHCCHC* → CHCHCCHC* + C2H2*", "rev-vdW-DF2": [0.34, 1.16, 1.3, 3.4, 4.8], "r²SCAN+rVV10": [0.24, 1.17, 1.2, 3.3, 4.8], "optB88-vdW": [0.34, 1.23, 0.5, 2.8, 4.3], "RPBE": [0.26, 1.23, 0.6, 2.8, 4.3], "bonds_at_the_saddle": "C–C 1.99 Å", "log10_prefactor": 13.6}, {"step": "CHCHCCHC* → CCHCCHC* + H*", "rev-vdW-DF2": [0.3, 0.76, 6.4, 7.7, 8.5], "r²SCAN+rVV10": [0.26, 0.78, 6.3, 7.5, 8.4], "optB88-vdW": [0.38, 0.86, 5.4, 6.8, 7.8], "RPBE": [0.35, 0.84, 5.6, 7.0, 7.9], "bonds_at_the_saddle": "C–H 1.63 Å", "log10_prefactor": 14.4}, {"step": "CCHCCHC* → CHCCHC* + C*", "rev-vdW-DF2": [-0.06, 1.15, 1.4, 3.5, 5.0], "r²SCAN+rVV10": [-0.2, 1.18, 1.1, 3.2, 4.7], "optB88-vdW": [0.0, 1.19, 1.0, 3.2, 4.7], "RPBE": [0.02, 1.21, 0.7, 2.9, 4.5], "bonds_at_the_saddle": "C–C 2.06 Å", "log10_prefactor": 13.6}, {"step": "CHCHCHC* → CCHCHC* + H*", "rev-vdW-DF2": [-0.25, 0.33, 10.8, 11.2, 11.5], "r²SCAN+rVV10": [-0.31, 0.3, 11.0, 11.4, 11.7], "optB88-vdW": [-0.21, 0.38, 10.2, 10.7, 11.1], "RPBE": [-0.23, 0.36, 10.4, 10.9, 11.3], "bonds_at_the_saddle": "C–H 1.57 Å", "log10_prefactor": 14.1}, {"step": "CCHCHC* → CHCHC* + C*", "times": "17/4", "rev-vdW-DF2": [0.54, 1.53, -2.7, 0.0, 2.0], "r²SCAN+rVV10": [0.39, 1.54, -2.8, 0.0, 1.9], "optB88-vdW": [0.56, 1.56, -3.1, -0.3, 1.7], "RPBE": [0.59, 1.58, -3.3, -0.4, 1.6], "bonds_at_the_saddle": "C–C 2.08 Å", "log10_prefactor": 13.5}, {"step": "CHCCHC* → CCHC* + CH*", "rev-vdW-DF2": [0.07, 1.31, -0.7, 1.7, 3.3], "r²SCAN+rVV10": [0.02, 1.33, -0.9, 1.5, 3.2], "optB88-vdW": [0.11, 1.32, -0.7, 1.6, 3.3], "RPBE": [0.08, 1.28, -0.3, 2.0, 3.6], "bonds_at_the_saddle": "C–C 2.36 Å", "log10_prefactor": 13.2}, {"step": "CHCHC* → CCHC* + H*", "times": "17/4", "rev-vdW-DF2": [0.23, 0.75, 6.4, 7.6, 8.4], "r²SCAN+rVV10": [0.19, 0.75, 6.4, 7.6, 8.4], "optB88-vdW": [0.32, 0.84, 5.5, 6.8, 7.8], "RPBE": [0.29, 0.81, 5.8, 7.1, 8.0], "bonds_at_the_saddle": "C–H 1.63 Å", "log10_prefactor": 14.2}, {"step": "CCHC* → CHC* + C*", "times": "21/4", "rev-vdW-DF2": [-0.02, 1.13, 2.1, 4.2, 5.6], "r²SCAN+rVV10": [-0.18, 1.13, 2.2, 4.2, 5.6], "optB88-vdW": [0.04, 1.13, 2.2, 4.2, 5.6], "RPBE": [0.07, 1.18, 1.6, 3.7, 5.2], "bonds_at_the_saddle": "C–C 2.15 Å", "log10_prefactor": 14.1}, {"step": "CHC* + H* → C2H2*", "times": "21/4", "rev-vdW-DF2": [-0.27, 0.7, 6.0, 7.3, 8.3], "r²SCAN+rVV10": [-0.17, 0.75, 5.4, 6.8, 7.8], "optB88-vdW": [-0.4, 0.7, 6.0, 7.3, 8.3], "RPBE": [-0.39, 0.7, 6.0, 7.3, 8.2], "bonds_at_the_saddle": "C–H 1.61 Å", "log10_prefactor": 13.5}, {"step": "C* + H* → CH*", "times": "9", "rev-vdW-DF2": [-0.28, 0.74, 5.5, 6.9, 7.8], "r²SCAN+rVV10": [-0.17, 0.82, 4.7, 6.2, 7.3], "optB88-vdW": [-0.35, 0.74, 5.5, 6.9, 7.9], "RPBE": [-0.37, 0.73, 5.6, 7.0, 8.0], "bonds_at_the_saddle": "C–H 1.61 Å", "log10_prefactor": 13.4}, {"step": "CCHCHC* + CH* → CHCCHCHC*", "times": "3/4", "rev-vdW-DF2": [0.42, 1.25, -0.3, 2.0, 3.7], "r²SCAN+rVV10": [0.61, 1.41, -2.0, 0.6, 2.5], "optB88-vdW": [0.27, 1.16, 0.6, 2.8, 4.4], "RPBE": [0.22, 1.1, 1.2, 3.3, 4.8], "bonds_at_the_saddle": "C–C 2.35 Å", "log10_prefactor": 13.0}, {"step": "CHCCHCHC* + C* → CCHCHCCHC*", "times": "3/4", "rev-vdW-DF2": [-0.24, 1.1, 1.0, 3.1, 4.5], "r²SCAN+rVV10": [-0.23, 1.2, -0.1, 2.2, 3.8], "optB88-vdW": [-0.16, 1.07, 1.3, 3.3, 4.7], "RPBE": [-0.08, 1.08, 1.2, 3.2, 4.7], "bonds_at_the_saddle": "C–C 2.15 Å", "log10_prefactor": 12.7}, {"step": "CCHCHCCHC* + C* → CCHCHC(C)CHC*", "times": "3/4", "rev-vdW-DF2": [-0.17, 1.01, 2.2, 4.1, 5.4], "r²SCAN+rVV10": [0.02, 1.21, 0.1, 2.4, 4.0], "optB88-vdW": [-0.27, 0.92, 3.2, 4.9, 6.2], "RPBE": [-0.36, 0.86, 3.8, 5.4, 6.6], "bonds_at_the_saddle": "C–C 2.33 Å", "log10_prefactor": 13.0}, {"step": "2 CH* → C2H2*", "times": "37/8", "rev-vdW-DF2": [0.46, 1.14, 0.6, 2.8, 4.3], "r²SCAN+rVV10": [0.57, 1.21, -0.1, 2.1, 3.7], "optB88-vdW": [0.4, 1.13, 0.7, 2.9, 4.4], "RPBE": [0.4, 1.13, 0.8, 2.9, 4.4], "bonds_at_the_saddle": "C–C 2.31 Å", "log10_prefactor": 12.8}, {"step": "C2H2* + H* → CH2CH*", "times": "87/8", "rev-vdW-DF2": [0.42, 0.63, 6.1, 7.3, 8.2], "r²SCAN+rVV10": [0.46, 0.67, 5.7, 7.0, 7.9], "optB88-vdW": [0.37, 0.64, 6.0, 7.3, 8.1], "RPBE": [0.35, 0.62, 6.2, 7.4, 8.3], "bonds_at_the_saddle": "C–H 1.50 Å", "log10_prefactor": 12.9}, {"step": "CH2CH* + H* → C2H4*", "times": "87/8", "rev-vdW-DF2": [0.07, 0.52, 7.1, 8.2, 8.9], "r²SCAN+rVV10": [0.17, 0.62, 6.1, 7.3, 8.2], "optB88-vdW": [-0.08, 0.48, 7.6, 8.6, 9.3], "RPBE": [-0.13, 0.49, 7.5, 8.5, 9.2], "bonds_at_the_saddle": "C–H 1.61 Å", "log10_prefactor": 12.8}, {"step": "C2H4* → C2H4(g)", "times": "87/8", "rev-vdW-DF2": [1.26, 1.26, 3.3, 5.4, 6.9], "r²SCAN+rVV10": [1.49, 1.49, 0.7, 3.3, 5.1], "optB88-vdW": [1.23, 1.23, 3.6, 5.7, 7.2], "RPBE": [0.51, 0.51, 11.2, 12.0, 12.5], "log10_prefactor": 16.5}, {"step": "Rh* → Rh(s)", "reaction_energy_eV": {"rev-vdW-DF2": -1.55, "r²SCAN+rVV10": -1.62, "optB88-vdW": -1.47, "RPBE": -1.36}}]}, {"dose": "(CH3)3CNH2", "sum": "9/4 (CH3)3CNH2(g) + 3/4 CCHCHC(C)CHC* → 3 CCHCHC* + 9/4 HCN(g) + 75/4 H*", "steps": [{"step": "(CH3)3CNH2(g) → (CH3)3CNH2*", "times": "9/4", "rev-vdW-DF2": [-1.44, 0.0, 5.0, 4.9, 4.9], "r²SCAN+rVV10": [-1.67, 0.0, 5.0, 4.9, 4.9], "optB88-vdW": [-1.51, 0.0, 5.0, 4.9, 4.9], "RPBE": [-0.32, 0.0, 3.5, 3.2, 2.9]}, {"step": "(CH3)3CNH2* → CH3C(CH2)(CH3)NH2* + H*", "times": "9/4", "rev-vdW-DF2": [-0.02, 0.64, 6.9, 7.9, 8.6], "r²SCAN+rVV10": [-0.12, 0.6, 7.3, 8.2, 8.9], "optB88-vdW": [0.07, 0.75, 5.7, 6.9, 7.7], "RPBE": [0.28, 0.92, 4.0, 5.5, 6.5], "bonds_at_the_saddle": "C–H 1.52 Å", "log10_prefactor": 13.5}, {"step": "CH3C(CH2)(CH3)NH2* → CH3C(CH)(CH3)NH2* + H*", "times": "9/4", "rev-vdW-DF2": [-0.26, 0.33, 10.4, 10.8, 11.2], "r²SCAN+rVV10": [-0.33, 0.29, 10.8, 11.2, 11.4], "optB88-vdW": [-0.15, 0.44, 9.2, 9.9, 10.3], "RPBE": [-0.12, 0.47, 8.9, 9.6, 10.1], "bonds_at_the_saddle": "C–H 1.57 Å", "log10_prefactor": 13.7}, {"step": "CH3C(CH)(CH3)NH2* → CH3C(C)(CH3)NH2* + H*", "times": "9/4", "rev-vdW-DF2": [-0.3, 0.32, 10.7, 11.2, 11.4], "r²SCAN+rVV10": [-0.38, 0.29, 11.0, 11.4, 11.7], "optB88-vdW": [-0.2, 0.39, 9.9, 10.5, 10.9], "RPBE": [-0.22, 0.41, 9.8, 10.4, 10.8], "bonds_at_the_saddle": "C–H 1.53 Å", "log10_prefactor": 14.0}, {"step": "CCHCHC(C)CHC* → CCHCHCCHC* + C*", "times": "3/4", "rev-vdW-DF2": [0.17, 1.19, 0.7, 2.9, 4.4], "r²SCAN+rVV10": [-0.02, 1.19, 0.7, 2.8, 4.4], "optB88-vdW": [0.27, 1.19, 0.7, 2.9, 4.4], "RPBE": [0.36, 1.22, 0.4, 2.6, 4.1], "bonds_at_the_saddle": "C–C 2.33 Å", "log10_prefactor": 13.3}, {"step": "CH3C(C)(CH3)NH2* → CH3C(C)CH3* + NH2*", "times": "9/4", "rev-vdW-DF2": [-0.24, 1.06, 4.6, 6.4, 7.7], "r²SCAN+rVV10": [-0.32, 1.16, 3.5, 5.5, 6.9], "optB88-vdW": [-0.25, 0.97, 5.5, 7.2, 8.3], "RPBE": [-0.17, 0.96, 5.6, 7.2, 8.4], "bonds_at_the_saddle": "C–N 2.56 Å", "log10_prefactor": 15.7}, {"step": "CCHCHCCHC* → CHCCHCHC* + C*", "times": "3/4", "rev-vdW-DF2": [0.24, 1.34, -0.4, 2.0, 3.8], "r²SCAN+rVV10": [0.23, 1.43, -1.3, 1.3, 3.1], "optB88-vdW": [0.16, 1.23, 0.8, 3.0, 4.6], "RPBE": [0.08, 1.16, 1.5, 3.6, 5.1], "bonds_at_the_saddle": "C–C 2.15 Å", "log10_prefactor": 13.8}, {"step": "CHCCHCHC* → CCHCHC* + CH*", "times": "3/4", "rev-vdW-DF2": [-0.42, 0.83, 4.2, 5.6, 6.7], "r²SCAN+rVV10": [-0.61, 0.8, 4.5, 5.9, 6.9], "optB88-vdW": [-0.27, 0.89, 3.6, 5.1, 6.3], "RPBE": [-0.22, 0.88, 3.6, 5.2, 6.3], "bonds_at_the_saddle": "C–C 2.35 Å", "log10_prefactor": 13.0}, {"step": "CH3C(C)CH3* → CH3C(C)CH2* + H*", "times": "9/4", "rev-vdW-DF2": [0.03, 0.7, 6.5, 7.6, 8.4], "r²SCAN+rVV10": [-0.02, 0.69, 6.7, 7.7, 8.5], "optB88-vdW": [0.11, 0.8, 5.5, 6.8, 7.7], "RPBE": [0.2, 0.86, 4.8, 6.2, 7.2], "bonds_at_the_saddle": "C–H 1.54 Å", "log10_prefactor": 13.8}, {"step": "CH3C(C)CH2* → CH3C(C)CH* + H*", "times": "9/4", "rev-vdW-DF2": [-0.02, 0.52, 8.8, 9.6, 10.2], "r²SCAN+rVV10": [-0.12, 0.47, 9.4, 10.1, 10.6], "optB88-vdW": [0.09, 0.63, 7.6, 8.6, 9.3], "RPBE": [0.07, 0.61, 7.9, 8.8, 9.5], "bonds_at_the_saddle": "C–H 1.58 Å", "log10_prefactor": 14.2}, {"step": "CH3C(C)CH* → CH3C(C)C* + H*", "times": "9/4", "rev-vdW-DF2": [0.2, 0.72, 6.6, 7.7, 8.5], "r²SCAN+rVV10": [0.15, 0.72, 6.7, 7.8, 8.6], "optB88-vdW": [0.28, 0.81, 5.7, 7.0, 7.9], "RPBE": [0.26, 0.8, 5.8, 7.1, 8.0], "bonds_at_the_saddle": "C–H 1.63 Å", "log10_prefactor": 14.1}, {"step": "CH3C(C)C* → CH3CC* + C*", "times": "9/4", "rev-vdW-DF2": [0.06, 1.07, 2.7, 4.6, 6.0], "r²SCAN+rVV10": [-0.09, 1.06, 2.7, 4.7, 6.0], "optB88-vdW": [0.11, 1.07, 2.7, 4.6, 6.0], "RPBE": [0.15, 1.09, 2.4, 4.4, 5.8], "bonds_at_the_saddle": "C–C 2.13 Å", "log10_prefactor": 14.0}, {"step": "CH3CC* → CH3C* + C*", "times": "9/4", "rev-vdW-DF2": [-0.58, 0.71, 5.2, 6.5, 7.4], "r²SCAN+rVV10": [-0.7, 0.67, 5.6, 6.8, 7.7], "optB88-vdW": [-0.57, 0.7, 5.3, 6.5, 7.4], "RPBE": [-0.54, 0.72, 5.1, 6.4, 7.3], "bonds_at_the_saddle": "C–C 2.32 Å", "log10_prefactor": 12.7}, {"step": "CH3C* → CH2C* + H*", "times": "9/4", "rev-vdW-DF2": [0.23, 0.87, 4.5, 5.9, 6.9], "r²SCAN+rVV10": [0.14, 0.82, 5.0, 6.4, 7.3], "optB88-vdW": [0.3, 0.96, 3.5, 5.1, 6.2], "RPBE": [0.42, 1.05, 2.5, 4.3, 5.5], "bonds_at_the_saddle": "C–H 1.61 Å", "log10_prefactor": 13.6}, {"step": "CH2C* → CHC* + H*", "times": "9/4", "rev-vdW-DF2": [0.33, 1.2, 2.2, 4.2, 5.6], "r²SCAN+rVV10": [0.25, 1.17, 2.6, 4.5, 5.8], "optB88-vdW": [0.46, 1.34, 0.8, 3.0, 4.6], "RPBE": [0.49, 1.34, 0.8, 3.0, 4.6], "bonds_at_the_saddle": "C–H 1.48 Å", "log10_prefactor": 14.8}, {"step": "CHC* + C* → CCHC*", "times": "9/4", "rev-vdW-DF2": [0.02, 1.15, 0.9, 3.1, 4.6], "r²SCAN+rVV10": [0.18, 1.31, -0.7, 1.7, 3.4], "optB88-vdW": [-0.04, 1.09, 1.6, 3.6, 5.0], "RPBE": [-0.07, 1.11, 1.4, 3.4, 4.9], "bonds_at_the_saddle": "C–C 2.15 Å", "log10_prefactor": 13.2}, {"step": "NH2* → NH* + H*", "times": "9/4", "rev-vdW-DF2": [-0.28, 0.91, 5.2, 6.6, 7.6], "r²SCAN+rVV10": [-0.34, 0.91, 5.1, 6.5, 7.6], "optB88-vdW": [-0.22, 0.98, 4.4, 6.0, 7.1], "RPBE": [-0.19, 1.01, 4.0, 5.7, 6.8], "bonds_at_the_saddle": "N–H 1.41 Å", "log10_prefactor": 14.6}, {"step": "NH* → H* + N*", "times": "9/4", "rev-vdW-DF2": [0.08, 1.17, 2.4, 4.3, 5.7], "r²SCAN+rVV10": [-0.01, 1.18, 2.2, 4.2, 5.6], "optB88-vdW": [0.15, 1.23, 1.8, 3.8, 5.3], "RPBE": [0.13, 1.2, 2.0, 4.0, 5.4], "bonds_at_the_saddle": "N–H 1.46 Å", "log10_prefactor": 14.6}, {"step": "CCHC* + H* → CHCHC*", "times": "9/4", "rev-vdW-DF2": [-0.23, 0.52, 7.6, 8.6, 9.3], "r²SCAN+rVV10": [-0.19, 0.57, 7.2, 8.2, 9.0], "optB88-vdW": [-0.32, 0.52, 7.6, 8.6, 9.3], "RPBE": [-0.29, 0.52, 7.6, 8.6, 9.3], "bonds_at_the_saddle": "C–H 1.63 Å", "log10_prefactor": 13.2}, {"step": "CHCHC* + C* → CCHCHC*", "times": "9/4", "rev-vdW-DF2": [-0.54, 0.99, 2.3, 4.2, 5.5], "r²SCAN+rVV10": [-0.39, 1.15, 0.7, 2.8, 4.3], "optB88-vdW": [-0.56, 1.0, 2.2, 4.1, 5.4], "RPBE": [-0.59, 0.99, 2.4, 4.2, 5.5], "bonds_at_the_saddle": "C–C 2.08 Å", "log10_prefactor": 12.9}, {"step": "C* + H* → CH*", "times": "3/2", "values": "as above"}, {"step": "CH* + N* → HCN*", "times": "9/4", "rev-vdW-DF2": [0.73, 1.59, -3.6, -0.6, 1.5], "r²SCAN+rVV10": [0.85, 1.72, -5.0, -1.8, 0.5], "optB88-vdW": [0.66, 1.6, -3.7, -0.7, 1.4], "RPBE": [0.63, 1.56, -3.2, -0.3, 1.7], "bonds_at_the_saddle": "C–N 1.80 Å", "log10_prefactor": 13.4}, {"step": "HCN* → HCN(g)", "times": "9/4", "rev-vdW-DF2": [1.53, 1.53, 0.9, 3.6, 5.5], "r²SCAN+rVV10": [1.79, 1.79, -1.9, 1.4, 3.6], "optB88-vdW": [1.42, 1.42, 2.1, 4.7, 6.4], "RPBE": [0.79, 0.79, 8.8, 10.2, 11.1], "log10_prefactor": 17.1}]}]}, "competing_reactions": {"fastest_steps_of_each_reactant_and_ligand": {"Rh(EtCp)(cod)*": [{"step": "Rh(EtCp)(cod)* → Rh(cyclo[C(CHCH3)CHCHCHCH])(cod)* + H*", "values": "as above"}, {"step": "Rh(EtCp)(cod)* → Rh(cyclo[CH2CH2CHCHCH2CHCHCH])(EtCp)* + H*", "rev-vdW-DF2": [-1.77, 0.65, 7.1, 8.1, 8.8], "r²SCAN+rVV10": [-2.12, 0.65, 7.1, 8.1, 8.8], "optB88-vdW": [-1.59, 0.65, 7.0, 8.0, 8.7], "RPBE": [-0.25, 0.82, 5.3, 6.6, 7.5], "bonds_at_the_saddle": "C–H 1.57 Å", "log10_prefactor": 13.8}, {"step": "Rh(EtCp)(cod)* → Rh(cod)* + (EtCp)*", "note": "Its top isn't a converged saddle, but is held where a learned potential's was.", "rev-vdW-DF2": [-2.12, 0.65, 5.8, 6.9, 7.8], "r²SCAN+rVV10": [-2.32, 0.65, 5.7, 6.9, 7.7], "optB88-vdW": [-2.09, 0.7, 5.2, 6.5, 7.4], "RPBE": [-1.4, 0.75, 4.7, 6.0, 7.0], "log10_prefactor": 12.6}, {"step": "Rh(EtCp)(cod)* → Rh(EtCp)(cod)(g)", "rev-vdW-DF2": [1.56, 1.56, 1.2, 4.0, 6.0], "r²SCAN+rVV10": [1.96, 1.96, -3.0, 0.5, 3.0], "optB88-vdW": [1.63, 1.63, 0.5, 3.5, 5.5], "RPBE": [-0.37, 0.0, 13.0, 13.1, 13.1], "log10_prefactor": 17.8}], "(CH3)3CNH2*": [{"step": "(CH3)3CNH2* → CH3C(CH2)(CH3)NH2* + H*", "values": "as above"}, {"step": "(CH3)3CNH2* → (CH3)3CNH2(g)", "rev-vdW-DF2": [1.44, 1.44, 2.5, 5.0, 6.7], "r²SCAN+rVV10": [1.67, 1.67, 0.0, 3.0, 5.0], "optB88-vdW": [1.51, 1.51, 1.7, 4.4, 6.2], "RPBE": [0.32, 0.32, 13.0, 13.1, 13.1], "log10_prefactor": 17.6}], "(EtCp)*": [{"step": "(EtCp)* → cyclo[C(CHCH3)CHCHCHCH]* + H*", "rev-vdW-DF2": [-0.46, 0.34, 10.3, 10.8, 11.2], "r²SCAN+rVV10": [-0.56, 0.31, 10.7, 11.1, 11.4], "optB88-vdW": [-0.39, 0.43, 9.4, 10.1, 10.5], "RPBE": [-0.27, 0.48, 8.9, 9.7, 10.2], "bonds_at_the_saddle": "C–H 1.42 Å", "log10_prefactor": 13.8}], "cod*": [{"step": "cod* → cyclo[CH2CH2CHCHCH2CHCHCH]* + H*", "rev-vdW-DF2": [-0.63, 0.23, 11.5, 11.7, 11.9], "r²SCAN+rVV10": [-0.7, 0.22, 11.5, 11.7, 11.9], "optB88-vdW": [-0.54, 0.31, 10.6, 11.0, 11.3], "RPBE": [-0.46, 0.35, 10.1, 10.6, 11.0], "bonds_at_the_saddle": "C–H 1.33 Å", "log10_prefactor": 13.7}, {"step": "cod* → cod(g)", "rev-vdW-DF2": [2.06, 2.06, -3.5, 0.4, 3.1], "r²SCAN+rVV10": [2.57, 2.57, -9.0, -4.1, -0.8], "optB88-vdW": [1.95, 1.95, -2.3, 1.3, 3.9], "RPBE": [-0.06, 0.0, 13.0, 13.1, 13.1], "log10_prefactor": 18.5}]}, "the_precursor_alone": {"about": "One dose and purge of the precursor on the clean face at 400 °C, in rev-vdW-DF2's simulation.", "gases_given_off_less_taken_up_per_nm2": {"H2(g)": 8.6, "Rh(EtCp)(cod)(g)": -1.2}, "left_on_each_nm2": {"CCHCHC(C)CHC*": 1.5, "CCHCHCHC*": 0.98, "CCHCHC*": 0.88}, "one_of_its_routes": "Rh(EtCp)(cod)(g) → Rh(s) + CCHCHC(C)CHC* + 2 CCHCHC* + 7 H2(g)", "steps": [{"step": "Rh(EtCp)(cod)(g) → Rh(EtCp)(cod)*", "values": "as above"}, {"step": "Rh(EtCp)(cod)* → Rh(cyclo[C(CHCH3)CHCHCHCH])(cod)* + H*", "values": "as above"}, {"step": "Rh(cyclo[C(CHCH3)CHCHCHCH])(cod)* → Rh(cod)* + cyclo[C(CHCH3)CHCHCHCH]*", "values": "as above"}, {"step": "Rh(cod)* → Rh(cyclo[CH2CH2CHCHCH2CHCHCH])* + H*", "values": "as above"}, {"step": "Rh(cyclo[CH2CH2CHCHCH2CHCHCH])* → Rh* + cyclo[CH2CH2CHCHCH2CHCHCH]*", "values": "as above"}, {"step": "cyclo[CH2CH2CHCHCH2CHCHCH]* → cyclo[CH2CHCHCHCH2CHCHCH]* + H*", "values": "as above"}, {"step": "cyclo[CH2CHCHCHCH2CHCHCH]* → cyclo[CCHCH2CHCHCHCH2CH]* + H*", "values": "as above"}, {"step": "cyclo[CCHCH2CHCHCHCH2CH]* → cyclo[CCCH2CHCHCHCH2CH]* + H*", "values": "as above"}, {"step": "cyclo[CCCH2CHCHCHCH2CH]* → cyclo[CCCH2CHCHCCH2CH]* + H*", "values": "as above"}, {"step": "cyclo[CCCH2CHCHCCH2CH]* → cyclo[CCCH2CHCHCCHCH]* + H*", "values": "as above"}, {"step": "cyclo[CCCH2CHCHCCHCH]* → cyclo[CCCHCHCCHCHCH]* + H*", "values": "as above"}, {"step": "cyclo[CCCHCHCCHCHCH]* → CCHCHCHCCHCHC*", "values": "as above"}, {"step": "cyclo[C(CHCH3)CHCHCHCH]* → cyclo[C(CHCH2)CHCHCHCH]* + H*", "values": "as above"}, {"step": "cyclo[C(CHCH2)CHCHCHCH]* → cyclo[C(CHCH)CHCHCHCH]* + H*", "values": "as above"}, {"step": "cyclo[C(CHCH)CHCHCHCH]* → cyclo[C(CHC)CHCHCHCH]* + H*", "values": "as above"}, {"step": "CCHCHCHCCHCHC* → CHCHCHC* + CCHCHC*", "values": "as above"}, {"step": "cyclo[C(CHC)CHCHCHCH]* → CHCHCHC(CH)CHC*", "rev-vdW-DF2": [0.55, 1.17, 0.9, 3.0, 4.5], "r²SCAN+rVV10": [0.51, 1.19, 0.7, 2.8, 4.3], "optB88-vdW": [0.66, 1.26, -0.1, 2.2, 3.8], "RPBE": [0.67, 1.26, -0.1, 2.2, 3.8], "bonds_at_the_saddle": "C–C 1.99 Å", "log10_prefactor": 13.3}, {"step": "CHCHCHC(CH)CHC* → CCHCHC(CH)CHC* + H*", "rev-vdW-DF2": [-0.14, 0.44, 9.7, 10.4, 10.8], "r²SCAN+rVV10": [-0.21, 0.41, 10.0, 10.6, 11.0], "optB88-vdW": [-0.07, 0.51, 9.0, 9.8, 10.3], "RPBE": [-0.1, 0.49, 9.2, 9.9, 10.5], "bonds_at_the_saddle": "C–H 1.59 Å", "log10_prefactor": 14.2}, {"step": "CCHCHC(CH)CHC* → CCHCHC(C)CHC* + H*", "rev-vdW-DF2": [-0.15, 0.42, 10.3, 10.9, 11.3], "r²SCAN+rVV10": [-0.17, 0.44, 10.0, 10.7, 11.1], "optB88-vdW": [-0.15, 0.42, 10.2, 10.8, 11.3], "RPBE": [-0.29, 0.3, 11.5, 11.9, 12.2], "bonds_at_the_saddle": "C–H 1.59 Å", "log10_prefactor": 14.6}, {"step": "CHCHCHC* → CCHCHC* + H*", "values": "as above"}, {"step": "2 H* → H2*, with no saddle by assumption", "times": "7", "note": "Many starts of H2* fell apart as they relaxed on the learned potential PET-MAD, so the simulation lets it split and rejoin with no saddle, beside any path that has one. DFT didn't test that.", "reaction_energy_eV": {"rev-vdW-DF2": 0.57, "r²SCAN+rVV10": 0.62, "optB88-vdW": 0.53, "RPBE": 0.53}}, {"step": "H2* → H2(g)", "times": "7", "rev-vdW-DF2": [0.47, 0.47, 9.4, 10.2, 10.7], "r²SCAN+rVV10": [0.65, 0.65, 7.4, 8.6, 9.3], "optB88-vdW": [0.39, 0.39, 10.3, 10.9, 11.3], "RPBE": [0.22, 0.22, 12.0, 12.3, 12.6], "log10_prefactor": 14.3}, {"step": "Rh* → Rh(s)", "values": "as above"}]}, "by_thermodynamics": {"about": "Each reactant's most favourable overall reaction by itself or with the film, whatever its rate, among the calculated solids and this network's gases, by rev-vdW-DF2's free energy at 300 °C.", "Rh(EtCp)(cod)": {"reaction": "Rh(EtCp)(cod)(g) → Rh(s) + 39/4 C(s) + 21/4 CH4(g)", "electronic energy, and free energy at 200, 300 and 400 °C with each gas at 1 bar, in eV": {"rev-vdW-DF2": [-5.4, -8.44, -9.0, -9.54], "r²SCAN+rVV10": [-5.55, -8.59, -9.15, -9.69], "optB88-vdW": [-5.59, -8.63, -9.19, -9.73], "RPBE": [-4.87, -7.9, -8.46, -9.0]}, "agreement": "The functionals agree on the sign at 300 °C, where they differ by up to 0.73 eV, or 8% of its mean size."}, "(CH3)3CNH2": {"reaction": "(CH3)3CNH2(g) → 5/4 C(s) + 1/2 N2(g) + 11/4 CH4(g)", "electronic energy, and free energy at 200, 300 and 400 °C with each gas at 1 bar, in eV": {"rev-vdW-DF2": [-0.53, -2.19, -2.48, -2.77], "r²SCAN+rVV10": [-0.49, -2.15, -2.44, -2.73], "optB88-vdW": [-0.62, -2.29, -2.58, -2.87], "RPBE": [-0.92, -2.58, -2.88, -3.17]}, "agreement": "The functionals agree on the sign at 300 °C, where they differ by up to 0.44 eV, or 17% of its mean size."}}, "decomposition_in_the_gas": {"method": "Single points in Gaussian bases in our DFT code, on PBE0-D3(BJ) structures, for the single steps that a search with the learned potential OrbMol-v2 found likeliest. Saddles have transition-state theory's rates, and bonds that break without one a ceiling, from rejoining at every collision. The rates are for 10 Pa of the vapour in 100 Pa of N2, and are forward ones alone, so less is lost where the products rejoin. Surfaces, chains and routes of several steps aren't counted, and can be far faster. Against 5 measured rates of silanes' and aluminium alkyls' eliminations at high pressure, the rates were off by a mean factor of 18.1 in ωB97M-V, 19.8 in PBE0-D3(BJ) and 86.0 in r²SCAN-D4. As free-energy barriers, in ωB97M-V, 8 differences between them of over 0.2 eV (0.68 on average) were 29% off, and 100% had the right sign. So ωB97M-V missed our pass mark (tenfold, with differences under 50% off and 85% right in sign). No transition metal's rate was checked, nor the slowing at low pressure. These rates aren't in the simulation.", "Rh(EtCp)(cod)": {"fastest_at_400_°C": "Rh(EtCp)(cod) → Rh(EtCp) + cod", "doubts": ["A cyclic diene can pass its hydrogens to the metal and on to another ligand, or lose them as H2, in several steps, which the total lacks.", "Some of these results are doubtful; see the notes after them."], "log10 of a ceiling on the calculated channels' forward rate per second at 200, 300 and 400 °C": {"ωB97M-V": [-15.5, -9.0, -4.5], "PBE0-D3(BJ)": [-16.2, -10.0, -5.5], "r²SCAN-D4": [-12.9, -7.2, -3.3], "ωB97M(2)": [-18.1, -11.7, -7.0]}, "notes_on_the_results": {"doubts": ["The fastest channel, Rh(EtCp)(cod) → Rh(EtCp) + cod, needs a change of spin, so its real rate may be lower by many powers of ten.", "ωB97M-V's energy of Rh(EtCp)(cod) → Rh(EtCp) + cod is 54 kJ/mol below CCSD(T)'s 402 (both electronic), so the main value is unsure."]}}, "(CH3)3CNH2": {"fastest_at_400_°C": "(CH3)3CNH2 → CH3C(CH3)NH2 + CH3", "log10 of a ceiling on the calculated channels' forward rate per second at 200, 300 and 400 °C": {"ωB97M-V": [-17.9, -11.6, -7.0], "PBE0-D3(BJ)": [-16.1, -9.9, -5.6], "r²SCAN-D4": [-13.8, -7.9, -3.9], "ωB97M(2)": [-18.6, -12.3, -7.6], "CCSD(T)": [-18.3, -11.8, -7.1]}}}}, "simulated_growth": {"about": "Simulated every 25 °C. Growth is the metal's atoms a nm² in the last cycle, and counts from 0.15. It's unlimited, as in chemical vapour deposition, if it's over 30 or if a dose of the precursor by itself still deposits over a quarter as much after 200 to 1,900 s of it, on the shared steps, which lack any traps or routes that this cycle's add. That deposit may then still be changing, by tenfold or more. What one reactant deposits otherwise is named at about that share, and etching is a net loss of the metal. Such rates assume an endless supply of gas. Self-limited growth needn't be saturated, since the cycle may clear the residues that stop a reactant by itself. A window is where growth is self-limited, the metal's share of the deposit is within 9 at.% of the film's, the precursor doesn't go on depositing with its residues, and no foreign solid is named. One is named only if it's favoured at the end of every dose (in unlimited growth, of the precursor's), among the elements and the incomplete set of compounds, nearly all binary, that were calculated. The face also has to hold over one atom a nm² of each of its foreign elements, even if only in whole ligands, so a solid may be favoured within a window too. Of several, the one that gains most for each of its atoms is named, though another may be more stable. All four functionals put every checked deposition from a halide, a carbonyl or RuO4 too far uphill, by about half of its enthalpy's mean size, so a lack of growth, or etching, may be false even where they agree.", "doubt": "The precursor's carbon has no sink in the model's main runs, so any that stays shuts the face, and limits the growth by assumption. A lack of deposition by the precursor alone, or a window's upper end, is therefore no sign that it's stable. In the other limit, if its carbon can also become graphite with no barrier, which may be too easy, the precursor alone first goes on depositing at 325 °C in rev-vdW-DF2. Only bare C atoms and chains become graphite, so any other fragments can jam the face, and delay that by over 100 K.", "rev-vdW-DF2": {"outcomes": {"50 to 650 °C": "no growth of Rh, with solid C favoured"}, "°C": [100, 150, 200, 250, 300, 350, 400], "Rh in a cycle": [0, 0, 0, 0, 0, 0, 0], "Rh from the precursor alone, with no sink for its carbon": [0, 0, 0, 0, 0, 0, 0], "Rh from the precursor alone, if its residues can form solids, and its carbon graphite, with no barrier": [0, 0, 0, 0.0077, 0, 1.5, 2.5], "C left in broken ligands by its first dose": [17, 21, 21, 20, 20, 19, 19], "at_400_°C_where_the_cycles_give_no_growth": {"left_on_each_nm2": {"CCHCHC(C)CHC*": 2.7, "N*": 0.26, "CCHCHC*": 0.18}}}, "r²SCAN+rVV10": {"outcomes": {"50 to 650 °C": "no growth of Rh, with solid C favoured"}, "°C": [100, 150, 200, 250, 300, 350, 400], "Rh in a cycle": [0, 0, 0, 0, 0, 0, 0], "Rh from the precursor alone, with no sink for its carbon": [0, 0, 0, 0, 0, 0, 0], "Rh from the precursor alone, if its residues can form solids, and its carbon graphite, with no barrier": [0, 0, 0, 0, 0, 1.1, 2.0], "C left in broken ligands by its first dose": [17, 22, 22, 21, 20, 20, 19], "at_400_°C_where_the_cycles_give_no_growth": {"left_on_each_nm2": {"CCHCHC(C)CHC*": 2.1, "CCHCHC*": 0.6, "CCHCHCHC*": 0.6, "N*": 0.29}}}, "optB88-vdW": {"outcomes": {"50 to 650 °C": "no growth of Rh, with solid C favoured"}, "°C": [100, 150, 200, 250, 300, 350, 400], "Rh in a cycle": [0, 0, 0, 0, 0, 0, 0], "Rh from the precursor alone, with no sink for its carbon": [0.017, 0, 0, 0, 0, 0, 0], "Rh from the precursor alone, if its residues can form solids, and its carbon graphite, with no barrier": [0.017, 0, 0, 0, 0, 1.3, 2.7], "C left in broken ligands by its first dose": [17, 19, 21, 20, 20, 19, 19], "at_400_°C_where_the_cycles_give_no_growth": {"left_on_each_nm2": {"CCHCHC(C)CHC*": 2.8, "N*": 0.17, "CCHCHC*": 0.06}, "most_limiting_step": "The face is still slowly filling with C, of which the doses remove less than they bring."}}, "RPBE": {"outcomes": {"50 to 250 °C": "no growth of Rh", "275 to 650 °C": "no growth of Rh, with solid C favoured"}, "°C": [100, 150, 200, 250, 300, 350, 400], "Rh in a cycle": [0, 0, 0, 0, 0, 0, 0], "Rh from the precursor alone, with no sink for its carbon": [0, 0, 0, 0, 0, 0, 0], "Rh from the precursor alone, if its residues can form solids, and its carbon graphite, with no barrier": [0, 0, 0, 0, 0, 0, 0], "C left in broken ligands by its first dose": [0, 0, 0, 0, 0, 0, 0], "at_400_°C_where_the_cycles_give_no_growth": {"left_on_each_nm2": {"C*": 2.0}, "most_limiting_step": "The face is still slowly filling with C, of which the doses remove less than they bring."}}, "rev-vdW-DF2, if every adsorbate crowds every other": {"50 to 650 °C": "no growth of Rh, with solid C favoured"}}, "one_simulated_cycle": {"about": "Cycle 100 of rev-vdW-DF2's simulation at 400 °C, on each nm². Only the largest amounts are given.", "doses": [{"dose": "Rh(EtCp)(cod)", "gases_given_off_less_taken_up": {}, "left_after_its_purge": {"CCHCHC(C)CHC*": 2.7, "N*": 0.26, "CCHCHC*": 0.18}}, {"dose": "(CH3)3CNH2", "gases_given_off_less_taken_up": {}, "left_after_its_purge": {"CCHCHC(C)CHC*": 2.7, "N*": 0.26, "CCHCHC*": 0.18}}]}, "simulated_window_up_to_400_°C": {"rev-vdW-DF2": "none", "r²SCAN+rVV10": "none", "optB88-vdW": "none", "RPBE": "none", "agreement": "No functional has one.", "rev-vdW-DF2, if every adsorbate crowds every other": "none"}}